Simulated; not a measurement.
{"formula": "NiCu5Au4", "space_group": "P4/mmm", "property": "Bader charges", "method": {"name": "r²SCAN, with Bader's analysis of the density", "program": "our DFT code", "known_error": "In our tests on over 100 crystals, our DFT code's and VASP's mean charges of an element differed by 0.01 e in the median, and by about 0.3 e at most, in perchlorates, where our DFT code's match a calculation with all the electrons."}, "notes": ["Sites are numbered by element in the order of the structure's list, and are given only where an element's atoms differ by 0.05 e or more.", "A Bader charge is not an oxidation state: in a salt it's usually smaller, and in an alloy it also counts how the atoms share the space.", "Our own script averages the atoms' charges, and gives any maximum of the density on a bond between two like atoms of a non-metal or metalloid to those atoms.", "Electrons between the atoms, as in an electride, count as an atom's unless the density has a maximum there.", "The values leave out spin–orbit coupling."], "structure": {"cell": {"a": 2.827, "c": 17.258}, "sites": [["Ni", "1a", 0, 0, 0], ["Cu", "1d", 0.5, 0.5, 0.5], ["Cu", "2h", 0.5, 0.5, 0.0806], ["Cu", "2h", 0.5, 0.5, 0.2897], ["Au", "2g", 0, 0, 0.1846], ["Au", "2g", 0, 0, 0.395]], "relaxed_in": "r²SCAN", "starting_structure": "a calculated one from the Alexandria database"}, "values": {"mean_charges_e": {"Ni": -0.04, "Cu": 0.28, "Au": -0.34}, "charges_of_unlike_sites_e": {"Cu1": 0.35, "Cu2": 0.18, "Cu3": 0.35}, "mean_basin_volumes_Å3": {"Ni": 11.5, "Cu": 11.0, "Au": 17.8}}, "ground_state": {"method": "r²SCAN", "program": "our DFT code", "energy_above_hull_meV_per_atom": 32, "magnetic_order": "none"}, "run_times": {"this_property": ["Our DFT code, r²SCAN single point with Bader charges (10 atoms, 676 k-points): 39 s on 4 vCPUs (AMD EPYC)."]}}